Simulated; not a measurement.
{"formula": "Na2BiInO4", "space_group": "P2/m", "property": "refractive index and optical absorption", "method": {"name": "r²SCAN with spin–orbit coupling, by independent particles, with the shift that would give HSE06's gap without the coupling, and without excitons, local fields or phonons", "program": "dft", "known_error": "In our tests it missed 15 measured gaps of compounds of Tl, Pb or Bi by 0.4 eV on average, mostly too low, and eight refractive indices were 4% too high."}, "notes": ["Each transition is smeared by 0.1 eV, which limits how well an onset is placed.", "The remaining notes are on the crystal's structure and ground state.", "The gap of an oxide of Zn, Cd, In or tetravalent Sn in r²SCAN is often half the real one.", "With spin–orbit coupling a gap in r²SCAN is usually too narrow, so it needn't be nearer the real one than the gap without."], "values": {"refractive_index_at_long_wavelengths": 2.16, "electronic_permittivity": 4.66, "refractive_index_at_589_nm": 2.28, "refractive_index_at_589_nm_by_polarisation": {"perpendicular to the ab plane": 2.16, "along b": 2.3, "along a": 2.37}, "birefringence_at_long_wavelengths": 0.182, "birefringence_at_589_nm": 0.209, "abbe_number": 11, "onset_of_direct_absorption_at_1_per_μm_eV": 3.04, "onset_above_band_gap_eV": 0.48, "onset_of_direct_absorption_at_10_per_μm_eV": 3.48, "direct_absorption_at_589_nm_per_μm": 0, "efficiency_of_an_ideal_solar_cell_0.5_μm_thick_by_direct_absorption_percent": 3.3}, "structure": {"cell": {"a": 5.903, "b": 3.37, "c": 5.858, "beta": 109.58}, "sites": [["Na", "1a", 0, 0, 0], ["Na", "1e", 0.5, 0.5, 0], ["Bi", "1f", 0, 0.5, 0.5], ["In", "1g", 0.5, 0, 0.5], ["O", "2m", 0.2648, 0, 0.7252], ["O", "2n", 0.2761, 0.5, 0.2834]], "relaxed_in": "r²SCAN", "starting_structure": "a calculated one from the Alexandria database"}, "ground_state": {"method": "r²SCAN", "program": "dft", "energy_above_hull_meV_per_atom": 81, "magnetic_order": "none"}, "notes_on_the_results": {"notes": ["Every transition is moved up by 0.66 eV, which without the coupling would make the least direct gap 3.26 eV, as in HSE06. The coupling narrows r²SCAN's least direct gap by 0.25 eV, to 2.35 eV, which the shift makes 3.01 eV. It narrows r²SCAN's band gap by 0.29 eV, and the same change turns the 2.85 eV in HSE06 into 2.56 eV.", "Some polarisation reaches 1 per μm at 3.01 eV, and at 3.31 eV all of them do, a spread of 0.30 eV. The first polarisation lies nearly perpendicular to the bc plane and the last along b, 90° apart.", "Up to 10 eV, the mean ε₂, smoothed by 0.1 eV, has peaks of 5.0 at 3.8 eV, 6.3 at 5.5 eV, 4.7 at 6.8 eV and 3.7 at 8.9 eV.", "Sunlight (AM1.5G) offers 5.5 mA/cm² above the band gap of 2.56 eV, of which a film 500 nm thick on a mirror, with no reflection at its front, absorbs 1.6 by direct transitions. With only the radiative loss of a perfect absorber with that gap, a film's efficiency would be 3.3%. With so indirect a gap a real film also absorbs with a phonon's help, as silicon does, and could be far more efficient.", "Without the coupling, by the same functional and shift, absorption would reach 1 per μm at 3.30 eV, which is 0.45 eV above its band gap of 2.85 eV; the spread between polarisations would be 0.60 eV; the index at 589 nm would be 2.21; the Abbe number would be 15.5; a film's efficiency would be 1.9%."]}, "run_times": {"this_property": ["r²SCAN single point (8 atoms, 80 k-points): 7 s on 4 vCPUs (Intel Xeon).", "HSE06 single point with band energies (8 atoms, 80 k-points, bands at 5 k-points): 17 s on 16 vCPUs (Intel Xeon).", "r²SCAN+SOC single point with band energies (8 atoms, 80 k-points, with a search for the band edges over many further k-points): 9 s on 16 vCPUs (Intel Xeon).", "r²SCAN+SOC single point with independent-particle optics (8 atoms, 252 k-points, 6,804-point k-mesh for the optics, 120 bands): 11 min on 16 vCPUs (Intel Xeon).", "r²SCAN single point with independent-particle optics (8 atoms, 252 k-points, 6,804-point k-mesh for the optics, 60 bands): 67 s on 16 vCPUs (Intel Xeon).", "r²SCAN single point with independent-particle optics (8 atoms, 144 k-points, 72-point k-mesh for the optics, 60 bands, k·p interpolation between the k-points): 34 s on 4 vCPUs (Intel Xeon).", "Together these used 3.4 vCPU-hours."]}}